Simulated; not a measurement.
{"formula": "Th6TcPb2", "space_group": "P-62m", "property": "plasma frequency and Fermi velocity", "method": {"name": "r²SCAN", "program": "The DFT code and BoltzTraP2 26.3.1", "known_error": "In our tests on 28 metals, its plasma frequencies missed the measured ones by 13% in the median and were mostly too high, most of all in the magnets Fe and FeSn, at 1.7 and 2.6 times the measured."}, "notes": ["BoltzTraP2 interpolated the bands from 1104 irreducible k-points. The sums over the Fermi surface are at 300 K, without spin–orbit coupling. The plasma frequency is Drude's, unscreened. All electrons are taken to have one mean free path λ, which isn't calculated. Correlations that make electrons heavier are left out."], "structure": {"cell": {"a": 8.796, "c": 4.004}, "sites": [["Th", "3f", 0.4001, 0, 0], ["Th", "3g", 0.7602, 0, 0.5], ["Tc", "1a", 0, 0, 0], ["Pb", "2d", "1/3", "2/3", 0.5]], "relaxed_in": "r²SCAN", "starting_structure": "a calculated one from the Alexandria database"}, "values": {"plasma_frequency_eV": 2.92, "rms_fermi_velocity_1e5_m_per_s": 3.19, "resistivity_times_mean_free_path_1e-16_ohm_m2": 19.7, "lowest_plasma_frequency_eV": 2.35, "highest_plasma_frequency_eV": 3.8, "resistivity_times_mean_free_path_along_best_axis_1e-16_ohm_m2": 12.2, "resistivity_times_mean_free_path_along_worst_axis_1e-16_ohm_m2": 28.4}, "ground_state": {"method": "r²SCAN", "program": "dft", "energy_above_hull_meV_per_atom": 16, "magnetic_order": "none"}, "notes_on_the_results": {"notes": ["The plasma frequency is 2.35 eV in the ab plane and 3.80 along c, with a root mean square of 2.92. On their own k-mesh, these sums have 0.95 states per eV and atom at the Fermi level.", "The resistivity times λ is 28.4 × 10⁻¹⁶ Ω m² in the ab plane and 12.2 along c, with a harmonic mean of 19.7."]}, "run_times": {"this_property": ["r²SCAN single point with band energies (9 atoms, 250 k-points, bands at 42 k-points): 27 s on 4 vCPUs (AMD EPYC).", "r²SCAN single point with band energies, 8 runs (9 atoms, 250 k-points): from 12 s (bands at 192 k-points) to 49 s (bands at 1,104 k-points) on 16 vCPUs, summing to 3.6 min.", "BoltzTraP2, band interpolation and Boltzmann transport, 5 runs (9 atoms, 9 bands): from 3 s (42 irreducible k-points) to 12 s (1,104 irreducible k-points) on 4 vCPUs (AMD EPYC), summing to 26 s.", "Together these used 62 vCPU-minutes."]}}